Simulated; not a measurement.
{"formula": "Hf5S8", "space_group": "R-3m", "property": "relaxed structure and formation energy", "method": {"name": "r²SCAN", "program": "dft", "known_error": "On compounds other than oxides and halides in our tests, it missed measured formation enthalpies by 0.06 eV per atom and volumes by 1.6% on average. Its competing phases and elements may have used any of our builds. Put on one zero, their energies agreed within 0.13 meV per atom in nine of ten, but about one magnetic run in fifty ended in another state."}, "notes": ["A learned potential took the relaxation's first steps, and DFT finished it. No distortion of lower symmetry was looked for, except any that an order of spins or orbitals brings, so the crystal may be unstable against one.", "The values with spin–orbit coupling rest on a further run, with no atom moved. All the others leave it out.", "The hull is built from a list of measured and predicted phases of these elements, in the same method. Most of those were relaxed by a learned potential and then loosely by DFT, which in a few left the potential's cell as it was.", "In our tests the cohesive energies of 22 transition metals missed by 0.4 eV per atom on average, and a compound carries its elements' errors in proportion.", "The states at the Fermi level are averaged over about 0.1 eV.", "A label such as Hf1 counts that element's sites, in the structure's order.", "The formation energy is relative to hcp Hf and orthorhombic S₈."], "caution": "Some of these results are doubtful; see the notes after them.", "structure": {"cell": {"a": 7.187, "c": 17.764}, "sites": [["Hf", "3a", 0, 0, 0], ["Hf", "3b", 0, 0, 0.5], ["Hf", "9d", 0.5, 0, 0.5], ["S", "6c", 0, 0, 0.2479], ["S", "18h", 0.1647, 0.8353, 0.5855]], "relaxed_in": "r²SCAN", "before_relaxation": {"source": "a guess, made by putting other elements into another crystal's structure, and relaxing or resizing it with learned potentials", "space_group": "R-3m", "cell": {"a": 7.161, "c": 17.812}, "sites": [["Hf", "3a", 0, 0, 0], ["Hf", "3b", 0, 0, 0.5], ["Hf", "9d", 0.5, 0, 0.5], ["S", "6c", 0, 0, 0.2484], ["S", "18h", 0.1639, 0.8361, 0.586]]}}, "values": {"formation_energy_eV_per_atom": -1.776, "energy_above_hull_meV_per_atom": 0, "cohesive_energy_eV_per_atom": 6.04, "band_gap_eV": 0.0, "states_at_fermi_level_per_eV_per_atom": 0.31, "unenhanced_sommerfeld_coefficient_mJ_per_K2_per_mol_of_atoms": 0.73, "density_g_per_cm3": 7.2, "volume_Å3_per_atom": 20.37, "magnetic_order": "none", "formation_energy_with_spin_orbit_eV_per_atom": -1.772, "band_gap_with_spin_orbit_eV": 0.0, "states_at_fermi_level_with_spin_orbit_per_eV_per_atom": 0.31, "dimensions_of_bonding": 3, "is_polar": false, "nearest_neighbours_Å": {"Hf–S": 2.53}, "neighbours": {"Hf1": "6 S at 2.55 Å [HfS₆ octahedron]", "Hf2": "6 S at 2.55 Å [HfS₆ octahedron]", "Hf3": "6 S (2 at 2.53 and 4 at 2.58 Å) [HfS₆ octahedron]", "S1": "3 Hf at 2.53 Å", "S2": "4 Hf (2 at 2.55 and 2 at 2.58 Å)"}, "shortest_distances_of_other_pairs_Å": {"Hf–Hf": 3.59}, "lowest_mixture_of_other_formulas": [{"formula": "Hf2S3", "space_group": "Cc", "share_of_atoms": 0.769, "formation_energy_eV_per_atom": -1.762, "structure_is_by_analogy": true}, {"formula": "HfS2", "space_group": "P-3m1", "share_of_atoms": 0.231, "formation_energy_eV_per_atom": -1.804, "structure_is_from": "the Materials Project"}], "energy_above_that_mixture_meV_per_atom": -5}, "notes_on_the_results": {"notes": ["Through their 6 S, Hf1 and Hf2 each share edges with 6 Hf, and corners with 6 Hf (Hf–S–Hf 178°). Through its 6 S, Hf3 shares edges with 8 Hf.", "Learned potentials relaxed some other structures of this formula and put them higher, and DFT didn't calculate them, so one may still be lower. The nearest is in space group C2/m, and is estimated to lie about 30 meV per atom higher.", "The relaxed crystal is itself among the listed phases, one built by analogy with a form of InHf₄S₈.", "No lower state came from starting with parallel spins."]}, "run_times": {"relaxation_and_ground_state": ["The learned potential PET-MAD, first guess at the structure, which DFT may not use (13 atoms): 10 s on 4 vCPUs (Intel Xeon).", "r²SCAN single point, 5 runs (13 atoms): from 8 s (5×5×5 k-mesh, light settings) to 19 s (7×7×7 k-mesh) on 4 vCPUs (AMD EPYC), summing to 72 s.", "r²SCAN relaxation (13 atoms, 196 k-points, 5 steps): 10 s on 16 vCPUs (AMD EPYC).", "r²SCAN single point with band energies (13 atoms, 6×6×6 k-mesh, bands at 101 k-points): 12 s on 16 vCPUs (AMD EPYC).", "r²SCAN single point with density of states (13 atoms, 4×4×4 k-mesh, 8×8×8 k-mesh for the density of states): 7 s on 16 vCPUs (AMD EPYC).", "r²SCAN+SOC single point with density of states (13 atoms, 4×4×4 k-mesh, 8×8×8 k-mesh for the density of states): 24 s on 16 vCPUs (AMD EPYC).", "Together these used 20 vCPU-minutes."]}}